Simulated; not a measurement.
{"formula": "WB", "space_group": "Cmcm", "property": "dilute substitutional solute", "of": {"solute": "Si"}, "method": {"name": "r²SCAN supercell, relaxed in a fixed cell and corrected for its strain", "program": "dft", "known_error": "In pure non-magnetic metals, plain r²SCAN missed 22 measured heats of solution by 0.13 eV on average and up to 0.5, 32 changes of volume by 0.6 Å³ and up to 3.8, with transition metals' the worst, and 18 bindings with a vacancy by 0.07 eV and up to 0.2, and all three heats at saturation were 0.3 to 0.7 eV too high; no compound was checked."}, "notes": ["One atom of Si took the place of one of B or W in a supercell of 72 atoms that repeats every 9.5 Å, and the atoms were relaxed in the fixed cell. Each of two unlike sites was calculated.", "The values leave out spin–orbit coupling.", "The remaining notes are on the crystal's structure and ground state.", "A real form can lie above another if it is made at high pressure or temperature. DFT can also misrank two forms, as r²SCAN puts rutile above anatase, and hcp Co above bcc."], "values": {"replaces": "B", "heat_of_solution_from_its_element_eV": 1.62, "chemical_potential_of_the_replaced_atom_for_that_heat_from_its_element_eV": -0.66, "heat_of_solution_at_saturation_eV": 2.07, "change_of_volume_Å3_per_solute_atom": 7.6}, "structure": {"cell": {"a": 3.161, "b": 8.456, "c": 3.096}, "sites": [["W", "4c", 0, 0.1446, 0.25], ["B", "4c", 0, 0.4387, 0.25]], "relaxed_in": "r²SCAN", "starting_structure": "a calculated one from the Materials Project"}, "ground_state": {"method": "r²SCAN", "program": "dft", "energy_above_hull_meV_per_atom": 15, "magnetic_order": "none"}, "notes_on_the_results": {"notes": ["Its heat of solution on B is 1.62 eV, counted from Si (space group Fd-3m). That is for the growth of the host that favours the solute most, with a chemical potential, counted from the element at 0 K, of −0.66 eV for B, in equilibrium with solid W₂B from the Materials Project. The heat would be 2.54 eV on W, in the growth that favours each. So those differences needn't be site preferences. The Si prefers the site of B to that of W by 1.21 eV where the host is grown poorest in B, and the site of B to that of W by 0.64 eV where it is poorest in W. At saturation the heat on B is 2.07 eV, with chemical potentials, counted from the elements at 0 K, of −0.42 eV for Si and −0.63 eV for B, in equilibrium with solid WSi₂ from the Materials Project and solid W₅SiB₂ (structure by analogy). That heat depends on how stable solid W₅SiB₂ really is, for which only a predicted structure was used. The higher the heat at saturation, the less dissolves.", "With the Si on B, relaxing moves the nearest atoms: 2 B by 0.11 Å outwards. The Si ends 0.11 Å off the site, and as nearest neighbours has 2 B at 2.04 Å and 5 W at 2.40 to 2.45 Å. By the cell's stress and the host's bulk modulus, each atom of Si would swell the crystal by 7.6 Å³, or 74% of a mean atom's volume. For the fixed cell's strain, 0.06 eV has been taken off its energy there. For a large misfit, larger cells changed the heats by up to 0.2 eV in our three tests, and may change them by more. This state has no moments, and no run started with one on the solute.", "On W the Si would change the volume by −1.8 Å³, and has 7 B at 2.33 to 2.48 Å and 4 W at 2.63 Å.", "No site between the atoms was calculated. Each cell was relaxed again after the Si had been pushed 0.3 Å off its place, so that no symmetry could hold it. That gained no more than 0.02 eV. A lower form may still have been missed. Zero-point motion and the entropy of vibrations are left out.", "The remaining notes are on the crystal's structure and ground state.", "The crystal lies 15 meV per atom above another structure of this formula, a measured one (COD 9008954) in space group I4_1/amd."]}, "run_times": {"this_property": ["Choice of a supercell: 4 s on 16 vCPUs (AMD EPYC).", "r²SCAN single point, 3 runs (4 atoms, 3,780 k-points): 32 to 61 s each on 4 vCPUs (Intel Xeon), summing to 2.2 min.", "r²SCAN single point, 4 runs (72 atoms): from 75 s (3×3×3 k-mesh, spin-polarised) to 4.5 min (210 k-points) on 16 vCPUs (AMD EPYC), summing to 10 min.", "r²SCAN relaxation in a fixed cell, 6 runs (72 atoms, 3×3×3 k-mesh): from 50 s (4 steps) to 68 s (5 steps) on 16 vCPUs (AMD EPYC), summing to 6.0 min.", "Together these used 4.6 vCPU-hours.", "Its runs, timed or not, include those on the perfect crystal, but not any shared ones behind its elements' energies and its competing phases."]}}